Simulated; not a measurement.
{"formula": "SrZn2P2", "space_group": "P-3m1", "property": "infrared spectrum", "method": {"name": "r²SCAN, from the harmonic vibrations at Γ and the Born charges", "program": "dft", "known_error": "In our tests of r²SCAN on 200 measured infrared and Raman lines of 41 crystals, half of the frequencies were within 1.6% and nine in ten within 7%, soft ones worst, but no intensity was compared with a measurement."}, "notes": ["By symmetry, the optical modes are 2A1g + 2Eg, seen in Raman spectra alone; and 2A2u + 2Eu, seen in infrared spectra alone.", "The lines are at their harmonic, transverse frequencies. Stability away from Γ wasn't calculated. Intensities are areas, averaged over directions and for a mole of the formula as it's written. A relative one has the largest as 100, and is null where symmetry forbids the line. Brackets give the direction of the field that is absorbed. Only the main shares of the kinetic energy are given. A line with no motion named may still stretch bonds."], "structure": {"cell": {"a": 4.08, "c": 7.101}, "sites": [["Sr", "1a", 0, 0, 0], ["Zn", "2d", "1/3", "2/3", 0.3708], ["P", "2d", "1/3", "2/3", 0.7243]], "relaxed_in": "r²SCAN", "starting_structure": "a calculated one from the Materials Project"}, "values": {"infrared_active_lines": 4, "strongest_line_cm-1": 256, "its_intensity_km_per_mol": 1460, "total_intensity_km_per_mol": 2356, "highest_polar_longitudinal_frequency_cm-1": 321, "lines": [{"frequency_cm-1": 86, "symmetry": "Eg", "relative_intensity": null, "raman_active": true, "kinetic_energy": "Zn 77%, P 23%"}, {"frequency_cm-1": 116, "symmetry": "Eu (⊥ c)", "relative_intensity": 1, "raman_active": false, "kinetic_energy": "Sr 66%, Zn 33%"}, {"frequency_cm-1": 135, "symmetry": "A1g", "relative_intensity": null, "raman_active": true, "kinetic_energy": "Zn 99%"}, {"frequency_cm-1": 172, "symmetry": "A2u (∥ c)", "relative_intensity": 18, "raman_active": false, "kinetic_energy": "Sr 68%, Zn 17%"}, {"frequency_cm-1": 222, "symmetry": "A2u (∥ c)", "relative_intensity": 42, "raman_active": false, "kinetic_energy": "P 64%, Zn 36%", "motion": "stretches Zn–P"}, {"frequency_cm-1": 256, "symmetry": "Eu (⊥ c)", "relative_intensity": 100, "raman_active": false, "kinetic_energy": "P 76%, Zn 21%", "motion": "stretches Zn–P"}, {"frequency_cm-1": 267, "symmetry": "Eg", "relative_intensity": null, "raman_active": true, "kinetic_energy": "P 77%, Zn 23%", "motion": "stretches Zn–P"}, {"frequency_cm-1": 303, "symmetry": "A1g", "relative_intensity": null, "raman_active": true, "kinetic_energy": "P 99%", "motion": "stretches Zn–P"}]}, "ground_state": {"method": "r²SCAN", "program": "dft", "energy_above_hull_meV_per_atom": 0, "magnetic_order": "none"}, "notes_on_the_results": {"notes": ["The Born charges, as means over directions and each element's atoms, are 2.65 for Sr, 1.78 for Zn and −3.10 for P.", "The remaining notes are on the crystal's structure and ground state.", "At its size, the gap in r²SCAN is typically 20 to 40% too narrow, by our tests, and can be under half the real one."]}, "run_times": {"this_property": ["r²SCAN DFPT Γ-point phonons, permittivity and Born charges with their ground state (5 atoms, 243 k-points, 400-point k-mesh for the field's response in a reduced basis): 41 s on 16 vCPUs (AMD EPYC)."]}}